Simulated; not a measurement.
{"series": "Core levels after a step on AlN(10-10), with one NH₂ on each top Al and one H on each top N: AlMe₃ monomer loses one Me after another, the first as it arrives from the gas", "what_changes": "the number of ligands already lost", "about": "These values are gathered from the members' own records, and the series may have further members that aren't given here. A pair of members is compared in the methods that have both. The methods disagree on it if two put it in opposite orders, each by more than any stated margin, and it's otherwise too close to tell if one is within that margin. Signs are counted likewise. A percentage is null where the mean size is within the margin. Agreement between methods doesn't show that they're right.", "quantities": [{"quantity": "Al 2p3/2 binding energy from the clean face's vacuum level, in eV", "methods_and_checks": ["Plane-wave PAW DFT in VASP 6.6.1, as the difference of total energies with and without a core hole, corrected on a surface for the hole's periodic images. Each functional takes the same structure, which r²SCAN+rVV10 in our DFT code relaxed, mostly from a learned potential's proposal. Each element's binding energies are tied to one measured line, so the functionals' agreement on their size shows little, and it's their changes between members that test them. The runs have a frozen core, and on our test molecules r²SCAN's 2p shifts of Al, Si, P and S were on average 6 to 7% larger than all-electron PySCF's, by up to 0.6 eV, and some metals' were off by as large a share or more. A small shift whose initial- and final-state parts nearly cancel can be off by a larger one. A member with unlike atoms of an element gives the sort that its note names. Unless the quantity names an element, that atom can be of another element from one member to the next, as the one that binds comes first. Outside metals each face has its own zero, its vacuum level, so a change of binding energy between faces includes that of their potentials, and spectra wouldn't show it as it stands. Members can differ in their site and coverage, and their own records have the known errors."], "members": [{"member": "0", "note": "2p3/2 of Al in C2H6Al, bonded to 2 C, and to 2 N of the surface; its own record has a doubt; its sort is unchecked against measurements", "r²SCAN": 77.2, "HSE06": 77.13, "PBEsol": 77.03}, {"member": "1", "note": "2p3/2 of Al in CH3Al, bonded to C, and to 3 N of the surface; its sort is unchecked against measurements", "r²SCAN": 77.57, "HSE06": 77.51, "PBEsol": 77.39}], "agreement": {"margin": 0.1, "all methods": {"on_each_member's_sign": {"agree": 2, "disagree": 0}, "on_each_pair's_order": {"agree": 1, "disagree": 0}}, "HSE06 against r²SCAN": {"on_each_member's_sign": {"agree": 2, "disagree": 0}, "on_each_pair's_order": {"agree": 1, "disagree": 0}, "mean_difference": -0.065, "mean_absolute_difference_as_percent_of_the_mean_size": 0.1, "mean_absolute_difference_in_changes_between_members_as_percent_of_their_mean_size": 2.7}, "PBEsol against r²SCAN": {"on_each_member's_sign": {"agree": 2, "disagree": 0}, "on_each_pair's_order": {"agree": 1, "disagree": 0}, "mean_difference": -0.175, "mean_absolute_difference_as_percent_of_the_mean_size": 0.2, "mean_absolute_difference_in_changes_between_members_as_percent_of_their_mean_size": 2.7}}}, {"quantity": "C 1s binding energy from the clean face's vacuum level, in eV", "methods_and_checks": ["Plane-wave PAW DFT in VASP 6.6.1, as the difference of total energies with and without a core hole, corrected on a surface for the hole's periodic images. Each functional takes the same structure, which r²SCAN+rVV10 in our DFT code relaxed, mostly from a learned potential's proposal. Each element's binding energies are tied to one measured line, so the functionals' agreement on their size shows little, and it's their changes between members that test them. The runs have a frozen core, and on our test molecules r²SCAN's 2p shifts of Al, Si, P and S were on average 6 to 7% larger than all-electron PySCF's, by up to 0.6 eV, and some metals' were off by as large a share or more. A small shift whose initial- and final-state parts nearly cancel can be off by a larger one. A member with unlike atoms of an element gives the sort that its note names. Unless the quantity names an element, that atom can be of another element from one member to the next, as the one that binds comes first. Outside metals each face has its own zero, its vacuum level, so a change of binding energy between faces includes that of their potentials, and spectra wouldn't show it as it stands. Members can differ in their site and coverage, and their own records have the known errors."], "members": [{"member": "0", "note": "1s of C in C2H6Al, bonded to 3 H and Al; its own record has a doubt; its sort is unchecked against measurements", "r²SCAN": 287.75, "HSE06": 287.78, "PBEsol": 287.78}, {"member": "1", "note": "1s of C in CH3Al, bonded to 3 H and Al; its sort is unchecked against measurements", "r²SCAN": 287.95, "HSE06": 287.99, "PBEsol": 287.98}], "agreement": {"margin": 0.1, "all methods": {"on_each_member's_sign": {"agree": 2, "disagree": 0}, "on_each_pair's_order": {"agree": 1, "disagree": 0}}, "HSE06 against r²SCAN": {"on_each_member's_sign": {"agree": 2, "disagree": 0}, "on_each_pair's_order": {"agree": 1, "disagree": 0}, "mean_difference": 0.035, "mean_absolute_difference_as_percent_of_the_mean_size": 0.0, "mean_absolute_difference_in_changes_between_members_as_percent_of_their_mean_size": 5.0}, "PBEsol against r²SCAN": {"on_each_member's_sign": {"agree": 2, "disagree": 0}, "on_each_pair's_order": {"agree": 1, "disagree": 0}, "mean_difference": 0.03, "mean_absolute_difference_as_percent_of_the_mean_size": 0.0, "mean_absolute_difference_in_changes_between_members_as_percent_of_their_mean_size": 0.0}}}, {"quantity": "shift from the substrate's own line, of a surface atom that the species has changed, in eV", "methods_and_checks": ["Plane-wave PAW DFT in VASP 6.6.1, as the difference of total energies with and without a core hole, corrected on a surface for the hole's periodic images. Each functional takes the same structure, which r²SCAN+rVV10 in our DFT code relaxed, mostly from a learned potential's proposal. Each element's binding energies are tied to one measured line, so the functionals' agreement on their size shows little, and it's their changes between members that test them. The runs have a frozen core, and on our test molecules r²SCAN's 2p shifts of Al, Si, P and S were on average 6 to 7% larger than all-electron PySCF's, by up to 0.6 eV, and some metals' were off by as large a share or more. A small shift whose initial- and final-state parts nearly cancel can be off by a larger one. A member with unlike atoms of an element gives the sort that its note names. Unless the quantity names an element, that atom can be of another element from one member to the next, as the one that binds comes first. Outside metals each face has its own zero, its vacuum level, so a change of binding energy between faces includes that of their potentials, and spectra wouldn't show it as it stands. Members can differ in their site and coverage, and their own records have the known errors."], "members": [{"member": "0", "note": "1s of surface N bonded to 3 Al, and to Al of the species; its own record has a doubt; its sort is unchecked against measurements", "r²SCAN": 0.04, "HSE06": 0.04, "PBEsol": 0.04}, {"member": "1", "note": "1s of surface N bonded to 2 H and Al, and to Al of the species; its sort is unchecked against measurements", "r²SCAN": 2.06, "HSE06": 2.03, "PBEsol": 1.91}], "agreement": {"margin": 0.1, "all methods": {"on_each_member's_sign": {"agree": 1, "disagree": 0, "too_close_to_tell": 1}, "on_each_pair's_order": {"agree": 1, "disagree": 0}}, "HSE06 against r²SCAN": {"on_each_member's_sign": {"agree": 1, "disagree": 0, "too_close_to_tell": 1}, "on_each_pair's_order": {"agree": 1, "disagree": 0}, "mean_difference": -0.015, "mean_absolute_difference_as_percent_of_the_mean_size": 1.4, "mean_absolute_difference_in_changes_between_members_as_percent_of_their_mean_size": 1.5}, "PBEsol against r²SCAN": {"on_each_member's_sign": {"agree": 1, "disagree": 0, "too_close_to_tell": 1}, "on_each_pair's_order": {"agree": 1, "disagree": 0}, "mean_difference": -0.075, "mean_absolute_difference_as_percent_of_the_mean_size": 7.1, "mean_absolute_difference_in_changes_between_members_as_percent_of_their_mean_size": 7.4}}}]}